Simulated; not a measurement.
{"formula": "CdZn7Se8", "space_group": "F-43m", "property": "point defect", "of": {"defect": "Li on Cd's site"}, "method": {"name": "r²SCAN supercell at one k-point, searched from several starting structures in PBEsol, corrected for its size, and set against HSE06's band edges", "program": "VASP 6.6.1, with our DFT code for the band edges and the permittivity, and pydefect 0.10.1 for the correction", "known_error": "Twenty-four acceptors' levels were 0.26 eV from measured ones on average, and mostly too deep; formation energies were 0.5 eV off for Schottky and Frenkel pairs, nearly all in halides, and a like calculation of neutral oxygen vacancies was 0.8 eV off."}, "notes": ["Charges from +1 to −1 were calculated, in a supercell of 64 atoms whose images lie 11.5 Å apart. There, at one mean-value k-point, away from Γ, VASP relaxed eight defect structures with PBEsol, and then, with r²SCAN, the best at each charge that the defect held. A relaxation stops, often at its first step in the second functional, once it is predicted to gain under 4 meV more in the first or 8 meV in the second, and that gain is counted. One that runs out of steps may have up to 50 meV left. The size correction (after Kumagai and Oba) uses a static permittivity of 9.6.", "Only the nearest neighbours are listed, so longer bonds may be left out.", "The remaining notes are on the crystal's structure and ground state.", "The gap in r²SCAN is typically 20 to 30% too narrow, by our tests."], "structure": {"cell": {"a": 11.452}, "sites": [["Cd", "4a", 0, 0, 0], ["Zn", "4b", 0.5, 0.5, 0.5], ["Zn", "24g", 0.0007, 0.25, 0.25], ["Se", "16e", 0.3749, 0.3749, 0.3749], ["Se", "16e", 0.8692, 0.8692, 0.8692]], "relaxed_in": "r²SCAN", "starting_structure": "an ordered model of a disordered alloy, made by putting other elements into a structure from the Materials Project or the Crystallography Open Database and relaxing it with the learned potential PET-OMat"}, "values": {"host_band_gap_eV": 2.21, "stable_charges": [0, -1], "transition_levels": [{"charges": "0/-1", "above_valence_band_eV": 0.12, "below_conduction_band_eV": 2.09, "kind": "shallow acceptor"}], "formation_energy_with_fermi_level_at_valence_band_top_eV": {"+1": 1.05, "0": 0.89, "-1": 1.01}, "formation_energy_with_fermi_level_in_mid_gap_eV": -0.1, "growth_for_these_energies": {"favours_the_defect": "most", "chemical_potentials_from_elements_at_0_K_eV": {"Li": -2.14, "Cd": -1.53}, "in_equilibrium_with": ["the phases into which the crystal would decompose, in its place", "elemental Se", "solid ZnSe from the Materials Project", "solid Li₂Se from the Materials Project"]}}, "ground_state": {"method": "r²SCAN", "program": "our DFT code", "energy_above_hull_meV_per_atom": 12, "magnetic_order": "none"}, "notes_on_the_results": {"notes": ["Aligned by the mean electrostatic potential, HSE06's valence-band top lies 0.32 eV below r²SCAN's, and its conduction-band bottom 0.22 eV above r²SCAN's, whose gap is 1.67 eV with the supercell's settings. Unless it is said below, a deep level stays put while those edges move, so its depth changes by that edge's shift.", "The level (0/−1) is shallow: no deeper state of its hole was found by a search that began in PBEsol, and a hydrogen-like model with a calculated band mass of 0.8 free-electron masses binds it by roughly 0.12 eV. No positive state was found to be stable in the gap (though the crossing (+1/−1) lies only 0.02 eV inside the valence band).", "At a charge of −1, it has 4 Se at 2.46 Å, where Cd had 4 Se at 2.60 Å.", "At a charge of +1 it or the atoms near it can rearrange, but the best such structure that was found misses being stable by 0.17 eV where it comes nearest: it has 4 Se at 2.35 to 2.50 Å, where Cd had 4 Se at 2.60 Å, and lies 0.5 Å off the site, and 2 Se atoms have moved 0.9 to 1.0 Å off their sites.", "These energies put the crystal 12 meV per atom above its competing phases of other formulas, which is within the functional's error, so it is taken as level with them, which narrows the chemical potentials' range or fixes them.", "With the Fermi level less than 1.21 eV below the conduction-band bottom its energy is below zero, so it would form until it had pushed the Fermi level back."]}, "run_times": {"this_property": ["Our DFT code, r²SCAN single point (16 atoms, 3×3×3 k-mesh): 6 s on 4 vCPUs (AMD EPYC).", "Our DFT code, HSE06 single point (16 atoms, 3×3×3 k-mesh): 28 s on 16 vCPUs (AMD EPYC).", "Our DFT code, r²SCAN single point with band energies (16 atoms, 4×4×4 k-mesh, bands at 4 k-points): 8 s on 4 vCPUs (AMD EPYC).", "Our DFT code, r²SCAN DFPT Γ-point phonons, permittivity and Born charges with their ground state (16 atoms, 4×4×4 k-mesh, 4×4×4 k-mesh for the density and further k-points of its own for the field's response): 78 s on 16 vCPUs (AMD EPYC).", "pydefect, finite-size charge corrections, 7 runs: 2 to 4 s each on 4 vCPUs (AMD EPYC), summing to 22 s.", "Its runs, timed or not, include those on the perfect crystal, and any on an element, but not those behind its hull of competing phases."]}}